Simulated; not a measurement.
{"formula": "Hf2GaC", "space_group": "R-3m", "property": "surface energy and work function", "of": {"face": "(1 0 -1 4)", "termination": "Hf, with GaC at 0.23 Å beneath it as cut"}, "method": {"name": "r²SCAN on a slab", "program": "dft", "known_error": "In our r²SCAN tests, work functions were 0.2 eV too low on average and up to 0.7 (37 faces of 16 crystals), and five elements' mean surface energies within 21% of measurement; compounds' are untested."}, "notes": ["The surface stress is rough: in our test on one face of a metal, it went from 0.8 to 1.9 N/m with the mesh and the thickness.", "The cut breaks 23.2 Hf–Hf (3.14 to 3.28 Å), 7.7 Ga–Ga (3.28 Å), 7.7 Hf–C (2.27 Å) and 7.7 Hf–Ga (2.91 Å) bonds per nm², for the two new faces together.", "The slab is bare and stoichiometric. A learned potential (PET-OMat) chose its cut and starting positions, from which r²SCAN relaxed it. A reconstruction may have been missed, and no other thickness was tried.", "The values leave out spin–orbit coupling."], "caution": "The crystal's structure or ground state is in some doubt; see the notes after the results.", "values": {"surface_energy_J_per_m2": 1.74, "work_function_eV": 3.74, "tensile_surface_stress_averaged_over_directions_N_per_m": 2.1, "outer_atoms_move_out_from_slab_middle_A": {"Hf": -0.07}}, "structure": {"cell": {"a": 3.278, "c": 20.782}, "sites": [["Hf", "6c", 0, 0, 0.2268], ["Ga", "3a", 0, 0, 0], ["C", "3b", 0, 0, 0.5]], "relaxed_in": "r²SCAN", "starting_structure": "a calculated one from the Alexandria database", "slab": {"atoms": 24, "thickness_A": 14.9, "surface_cell": {"a": 3.28, "b": 7.89, "gamma": 90.0}}}, "ground_state": {"method": "r²SCAN", "program": "dft", "energy_above_hull_meV_per_atom": 43, "magnetic_order": "none"}, "notes_on_the_results": {"notes": ["The remaining notes are on the crystal's structure and ground state.", "Another structure of this formula, one built by analogy with a form of Hf₂InC, in space group P6_3/mmc, lies 22 meV per atom below the crystal."]}, "run_times": {"this_property": ["The learned potential PET-OMat, first guess at the structure, which DFT may not use (4 atoms): 7 s on 4 vCPUs (AMD EPYC).", "The learned potential PET-OMat, screening and relaxations of candidate slabs, 3 runs (at most 112 atoms): from 29 s (1 face) to 3.7 min (12 faces) on 16 vCPUs (AMD EPYC), summing to 5.2 min.", "r²SCAN relaxation in a fixed cell, 3 runs (cell with vacuum, 6 steps): from 37 s (24 atoms, 55 k-points) to 1.9 min (48 atoms, 33 k-points) on 16 vCPUs (AMD EPYC), summing to 4.5 min.", "r²SCAN relaxation in a fixed cell (8 atoms, 121 k-points, cell with vacuum, 5 steps): 24 s on 4 vCPUs (AMD EPYC).", "r²SCAN single point, 4 runs: from 36 s (8 atoms, 1,632 k-points) to 2.4 min (48 atoms, 68 k-points, cell with vacuum) on 16 vCPUs (AMD EPYC), summing to 5.8 min.", "r²SCAN single point, 4 runs: from 23 s (8 atoms, 289 k-points, cell with vacuum) to 65 s (4 atoms, 3,264 k-points) on 4 vCPUs (AMD EPYC), summing to 3.0 min.", "Together these used 4.3 vCPU-hours.", "These runs were for 4 cuts of its faces together."]}}